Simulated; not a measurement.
{"formula": "CaNi3As2", "space_group": "C2/m", "property": "Bader charges", "method": {"name": "r²SCAN, with Bader's analysis of the density", "program": "our DFT code", "known_error": "In our tests on over 100 crystals, our DFT code's and VASP's mean charges of an element differed by 0.01 e in the median, and by about 0.3 e at most, in perchlorates, where our DFT code's match a calculation with all the electrons."}, "notes": ["Sites are numbered by element in the order of the structure's list, and are given only where an element's atoms differ by 0.05 e or more.", "A Bader charge is not an oxidation state: in a salt it's usually smaller, and in an alloy it also counts how the atoms share the space.", "Our own script averages the atoms' charges, and gives any maximum of the density on a bond between two like atoms of a non-metal or metalloid to those atoms.", "Electrons between the atoms, as in an electride, count as an atom's unless the density has a maximum there."], "caution": "The crystal's structure or ground state is in some doubt; see the notes after the results.", "structure": {"cell": {"a": 14.739, "b": 3.812, "c": 7.196, "beta": 114.06}, "sites": [["Ca", "4i", 0.15, 0, 0.064], ["Ni", "4i", 0.0463, 0, 0.3862], ["Ni", "4i", 0.3144, 0, 0.5556], ["Ni", "4i", 0.4102, 0, 0.3422], ["As", "4i", 0.1913, 0, 0.6818], ["As", "4i", 0.4774, 0, 0.803]], "relaxed_in": "r²SCAN", "starting_structure": "a calculated one from the Alexandria database"}, "values": {"mean_charges_e": {"Ca": 1.4, "Ni": -0.01, "As": -0.68}, "charges_of_unlike_sites_e": {"As1": -0.72, "As2": -0.64}, "mean_basin_volumes_Å3": {"Ca": 13.4, "Ni": 12.5, "As": 20.7}}, "ground_state": {"method": "r²SCAN", "program": "our DFT code", "energy_above_hull_meV_per_atom": 41, "magnetic_order": "none"}, "notes_on_the_results": {"notes": ["The remaining notes are on the crystal's structure and ground state.", "The crystal lies 41 meV per atom above another structure of this formula, one from Alexandria in space group C2/m too but with its atoms arranged differently."]}, "run_times": {"this_property": ["Our DFT code, r²SCAN single point with Bader charges (12 atoms, 525 k-points): 35 s on 16 vCPUs (Intel Xeon)."]}}